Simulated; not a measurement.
{"what": "the C 1s XPS line at a defect", "defect": "a dangling bond on C, backed by three Si (a C adatom on the hollow site)", "place": "0.4 Å into the amorphous SiO₂ from interface 1, the Si face, (0001), of 4H-SiC under SiO₂", "stack": "SiO₂ on the polar faces of 4H-SiC (model 4)", "series": ["XPS lines: the dangling bonds of one stack, in a stack of SiO₂ on the polar faces of 4H-SiC (model 4)"], "model": "The clean cell has 280 atoms and is 11.1 × 11.1 Å in the plane. It repeats 15 Å of 4H-SiC and 11 Å of amorphous SiO₂, with no vacuum. In the plane the 4H-SiC has r²SCAN's lattice constant (a = 3.078 Å). The film is one small, fully bonded network of about 2.3 g/cm³, which stands in for the glass. Interface 1 has 11 Si–O bonds to the film, with one C adatom on a hollow between three Si (the H3 site) and one C atom on a Si site of the top plane. Interface 2 has six C–Si and three C–O bonds to the film. The cell is one of 48 networks that were annealed by switching bonds under a model of springs, with eight H atoms on chosen sorts of site. The learned potential PET-MAD relaxed the lowest, and r²SCAN chose among eight for a low energy, a clean gap, a small field in the channel and a usual density. The cell was aged until 47 anneals and pushes with PET-MAD proposed nothing that r²SCAN put 0.01 eV lower. r²SCAN then relaxed its atoms and its period. A real interface has many local structures, and this is only one.", "method": "XPS binding energies by ΔSCF in VASP 6.6.1, with plane waves to 420 eV and PAW potentials, in the screened hybrid HSE06, the meta-GGA r²SCAN and the GGA PBEsol, each self-consistent. A binding energy is the total energy with one core electron taken from one atom, less the ground state's, with the atoms held. The valence electrons relax about the hole. The hole is spherical and has no spin, and the other core electrons are frozen, so there are no multiplets, spin–orbit splittings, satellites or widths. The structures were relaxed beforehand in our DFT code's HSE06. The runs have the one k-point (¼, ¼, ¼). The electron leaves the cell, and the hole's periodic images are removed by this study's own solution of Komsa and Pasquarello's model, with the layers' calculated optical permittivities. That leaves a lone hole at its nearest interface, with the thick layer on each side going on for ever, and with any layer of under 8.5 Å between them as it is. No layer has free carriers. The defect has the lowest form that a search found near its site, from starts that were built by rule or proposed by learned potentials. It's named as it was built, and its bonds show what it became. Only a few of the added and near atoms have a hole. Most near ones were picked for a bond to an added atom or for the largest change of their potential in our DFT code, so they aren't typical. Each charge has the spin that a search for lower electronic states found in our DFT code, and keeps it with the hole. Of the charges that stayed at the defect, those given are up to three that HSE06 has lowest as the Fermi level crosses the gap of 4H-SiC, with the one at its top, and the neutral one of a bare O vacancy. None under −4 was tried, and those over +4 only for some impurities and added protons. The defect's own images are removed by that model too, with static permittivities, and its cell is lined up with the clean stack at the far atoms. The PAW files are C, H, O and Si_GW. VASP's warning from BRMIX comes once, as a charged cell's run starts from neutral atoms' densities, and is harmless there. Where mixing didn't settle, a run went on by direct minimisation, and any error from FEXCP is that first try's.", "known_errors": "Against measurements, this study's HSE06 values (r²SCAN's at metals) were off on average by 0.32 eV (28.4%) in 55 shifts of atoms at interfaces or defects (with the right sign in 50 of the 51 of 0.3 eV or more), 0.33 eV (12.1%) in 16 shifts between layers (with the right sign in 16 of the 16 of 0.3 eV or more) and 0.42 eV (42% of a typical shift of 1 eV) in 38 lines counted from another element's or from a metal's Fermi level. Our marks are 25% with nine right signs in ten for each of the first two groups, and 0.5 eV for the third. By those, the first misses. Without GeO₂'s values, whose miss led us to change Ge's PAW file, the first group was 0.29 eV (26.6%) off, and the first misses. 49 more measured values have no calculated one. A measured peak's assignment to a bonding is itself often inferred, and some were measured on another shell, as Ga's and Ge's 3d. As a test of the frozen core, HSE06's shifts between gas molecules were set against all-electron ΔSCF in PySCF: C 1s was, on average over 6 shifts, 0.09 eV (2%) off, mostly too large. In r²SCAN, a cell of twice the area moved six shifts in three clean stacks by up to 0.04 eV (4% of a shift of 1 eV), and a 4 × 4 mesh of k-points by up to 0.01. A shift between two layers includes this model's interface dipole. Its error can only be judged from the band offsets, which have the functional's own error too. In our DFT code's HSE06 its barrier for holes from 4H-SiC into amorphous SiO₂, at its (0001) face, is 0.30 eV (11%) under the median of 4 laboratories' measurements, which span 1.1 eV. Over this study's defects the size checks average 0.02, 0.03 and 0.07 eV at charges 0, ±1 and ±2 (about 9, 3 and 6% of the initial-state changes), though far-reaching forms have none. At ±3 and ±4, where few have one, the correction for the defect's images averages 0.4 eV (25%). No higher charge has one, so those are the least sure. ", "notes": ["An unpaired electron splits the lines of the atoms that it lies on, and the values are of the mean.", "No value is given where it wasn't run, as r²SCAN's hole had drawn electrons into an empty level. That is so in HSE06 for C181 in charge +1 and C181 in charge 0.", "No value is given where the hole pulls an empty level under the filled ones, and draws electrons into it, which sudden photoemission need not do. That is so in r²SCAN and PBEsol for C181 in charge +1, C157 in charge +1 and C181 in charge 0.", "No value is given where a run didn't converge or gave no result. That is so in HSE06 for C157 in charge +1."], "conventions": "A shift is positive where the binding energy is higher, and counts from a layer's mean line in the clean stack: C 1s from that of the 4H-SiC. A mean line is that of the layer's regular inner atoms, with their mean initial state and the mean screening of up to three of them. A shift's initial-state part is that of the core's Kohn–Sham level in the ground state, and its final-state part is the rest, which comes from how the hole is screened. Each binding energy is calculated as a difference from the same line in a gas, and put on an absolute scale by the measured C 1s at 290.91 eV in CH₄ (as given in Huang, J. Chem. Theory Comput., 20, 7990, 2024). A shift uses no measured value. The valence edge of 4H-SiC is its bulk's, at the layer's middle in the clean stack, in each functional's own bands, and a crystal's includes spin–orbit coupling. Its distance from this cell's last filled level is our DFT code's, with r²SCAN's for PBEsol. A measurement from the Fermi level is higher by that level's height over the edge. An IAO charge is an atom's charge in our DFT code's intrinsic atomic orbitals, in HSE06, without the hole. Atoms keep their numbers in the clean stack. A depth counts from the plane that divides two layers, which an interface's own atoms can lie on either side of. Interface 1 is the Si face, (0001), of 4H-SiC under SiO₂. Interface 2 is the C face, (000-1), of 4H-SiC under SiO₂. Added atoms follow the last. A change is an atom's binding energy with the defect, less its own in the clean stack. Places in Å count from the defect's centre, with z across the layers. A size check is what a cell of twice the area, relaxed again, would add to a line's initial-state part, going by the potential at that atom in our DFT code's HSE06. The values don't include it.", "mean_lines_of_the_clean_stack": [{"line": "C 1s", "layer": "4H-SiC", "inner_atoms": 60, "of_which_a_hole_counts_in_the_mean": 1, "shift_eV": "the zero", "C 1s binding energy from the valence edge of 4H-SiC, eV": {"HSE06": 281.5, "r²SCAN": 281.8, "PBEsol": 282.25}, "standard_deviation_of_their_initial_state_shifts_in_PBEsol_eV": 0.08, "slope_of_the_layer's_initial_state_shifts_along_z_in_PBEsol_eV_per_nm": -0.07, "part of the line that is screening by the other layers, in the continuum model, eV": 0.04}], "the_same_atoms_in_the_clean_stack": [{"atom": "C181", "place": "0.5 Å into the amorphous SiO₂ from interface 1", "bonds_angstrom": {"H182": 1.082, "Si180": 1.979, "Si171": 1.989, "Si168": 1.99}, "iao_charge": -0.83, "C 1s shift, eV": {"HSE06": 0.04, "r²SCAN": 0.07, "PBEsol": 0.01}, "parts_of_PBEsol's_shift_eV": {"initial_state": 0.19, "final_state": -0.18}}, {"atom": "C157", "place": "1.5 Å into the 4H-SiC from interface 1", "bonds_angstrom": {"Si142": 1.841, "Si166": 1.875, "Si171": 1.88, "Si180": 1.89}, "iao_charge": -1.11, "C 1s shift, eV": {"HSE06": -0.3, "r²SCAN": -0.29, "PBEsol": -0.27}, "parts_of_PBEsol's_shift_eV": {"initial_state": -0.39, "final_state": 0.12}}], "with_the_defect": [{"charge": "+1", "net_spin_moment_mu_B": 0, "Fermi levels at which our DFT code's HSE06 has it lowest of the charges that stayed at the defect, in eV over the valence edge of 4H-SiC where that layer comes nearest, in a gap of 3.13 eV": [0.0, 0.16], "place": "0.3 Å into the amorphous SiO₂ from interface 1", "atoms_with_a_hole": [{"atom": "C181", "which": "0.0 Å from the defect's centre", "place": "0.3 Å into the amorphous SiO₂ from interface 1", "bonds_angstrom": {"Si168": 2.0, "Si180": 2.005, "Si171": 2.014}, "bond_angles_degrees": [91, 92, 92], "iao_charge": -0.44, "size_check_eV": -0.02}, {"atom": "C157", "which": "2.6 Å from the defect's centre", "place": "1.4 Å into the 4H-SiC from interface 1", "bonds_angstrom": {"Si142": 1.875, "Si171": 1.881, "Si180": 1.89, "Si166": 1.902}, "iao_charge": -1.05, "size_check_eV": 0.0}], "near_atoms_angstrom": {"C181": [0.0, 0.0, 0.0], "Si168": [-0.4, -1.6, -1.13], "Si180": [-1.2, 1.18, -1.1], "Si171": [1.61, 0.45, -1.12], "C164": [-1.72, -0.48, -1.83], "C157": [0.46, 1.8, -1.76], "C156": [1.32, -1.29, -1.78], "O260": [-3.02, -1.0, 0.44], "O268": [1.06, -1.83, 2.51], "O241": [2.43, -2.55, 0.52], "O253": [-0.74, -0.18, 3.55], "O264": [0.68, 3.55, 0.54], "O224": [-1.68, -2.22, 2.39], "Si218": [-0.4, -1.74, 3.24], "Si178": [-3.39, -0.98, -1.16], "Si170": [2.57, -2.54, -1.1], "Si166": [0.87, 3.54, -1.1]}, "PBEsol's initial-state changes of the near atoms' lines, with no hole, eV": {"C181 1s": 2.65, "Si168 2p": 0.73, "Si180 2p": 0.78, "Si171 2p": 0.76, "C164 1s": 0.99, "C157 1s": 1.02, "C156 1s": 0.98, "O260 1s": 0.43, "O268 1s": 0.31, "O241 1s": 0.36, "O253 1s": 0.18, "O264 1s": 0.41, "O224 1s": 0.28, "Si218 2p": 0.21, "Si178 2p": 0.48, "Si170 2p": 0.47, "Si166 2p": 0.5}}, {"charge": "0", "net_spin_moment_mu_B": 1, "hirshfeld_spins_in_dft's_HSE06": {"C181": 0.7}, "Fermi levels at which our DFT code's HSE06 has it lowest of the charges that stayed at the defect, in eV over the valence edge of 4H-SiC where that layer comes nearest, in a gap of 3.13 eV": [0.17, 2.09], "place": "0.4 Å into the amorphous SiO₂ from interface 1", "atoms_with_a_hole": [{"atom": "C181", "which": "0.0 Å from the defect's centre", "place": "0.4 Å into the amorphous SiO₂ from interface 1", "bonds_angstrom": {"Si180": 1.964, "Si168": 1.966, "Si171": 1.97}, "bond_angles_degrees": [89, 89, 89], "iao_charge": -0.68, "size_check_eV": 0.0}, {"atom": "C157", "which": "2.6 Å from the defect's centre", "place": "1.4 Å into the 4H-SiC from interface 1", "bonds_angstrom": {"Si142": 1.849, "Si166": 1.877, "Si171": 1.885, "Si180": 1.895}, "iao_charge": -1.1, "C 1s shift, eV": {"HSE06": -0.23, "r²SCAN": -0.22, "PBEsol": -0.2}, "parts_of_PBEsol's_shift_eV": {"initial_state": -0.24, "final_state": 0.04}, "change_eV": {"HSE06": 0.07, "r²SCAN": 0.07, "PBEsol": 0.07}, "parts_of_PBEsol's_change_eV": {"initial_state": 0.15, "final_state": -0.08}, "size_check_eV": 0.0}], "near_atoms_angstrom": {"C181": [0.0, 0.0, 0.0], "Si180": [-1.15, 1.12, -1.14], "Si168": [-0.38, -1.54, -1.16], "Si171": [1.54, 0.43, -1.15], "C164": [-1.73, -0.48, -1.93], "C157": [0.46, 1.81, -1.86], "C156": [1.32, -1.3, -1.88], "O260": [-3.06, -1.01, 0.35], "O268": [1.07, -1.86, 2.44], "O253": [-0.74, -0.19, 3.48], "O241": [2.44, -2.57, 0.43], "Si218": [-0.4, -1.74, 3.13], "O224": [-1.69, -2.22, 2.3], "O264": [0.69, 3.56, 0.44], "Si178": [-3.39, -0.98, -1.26], "Si170": [2.56, -2.54, -1.2], "Si166": [0.86, 3.53, -1.2]}, "PBEsol's initial-state changes of the near atoms' lines, with no hole, eV": {"C181 1s": 0.65, "Si180 2p": 0.03, "Si168 2p": -0.02, "Si171 2p": 0.02, "C164 1s": 0.13, "C157 1s": 0.15, "C156 1s": 0.12, "O260 1s": -0.04, "O268 1s": -0.09, "O253 1s": -0.15, "O241 1s": -0.04, "Si218 2p": -0.11, "O224 1s": -0.08, "O264 1s": -0.02, "Si178 2p": -0.01, "Si170 2p": -0.01, "Si166 2p": 0.01}}, {"charge": "−1", "net_spin_moment_mu_B": 0, "Fermi levels at which our DFT code's HSE06 has it lowest of the charges that stayed at the defect, in eV over the valence edge of 4H-SiC where that layer comes nearest, in a gap of 3.13 eV": [2.1, 3.13], "place": "0.4 Å into the amorphous SiO₂ from interface 1", "atoms_with_a_hole": [{"atom": "C181", "which": "0.0 Å from the defect's centre", "place": "0.4 Å into the amorphous SiO₂ from interface 1", "bonds_angstrom": {"Si171": 1.876, "Si180": 1.877, "Si168": 1.879}, "bond_angles_degrees": [88, 89, 89], "iao_charge": -1.02, "C 1s shift, eV": {"HSE06": -1.93, "r²SCAN": -1.87, "PBEsol": -1.74}, "parts_of_PBEsol's_shift_eV": {"initial_state": -1.23, "final_state": -0.51}, "change_eV": {"HSE06": -1.98, "r²SCAN": -1.94, "PBEsol": -1.75}, "parts_of_PBEsol's_change_eV": {"initial_state": -1.42, "final_state": -0.33}, "size_check_eV": 0.02}, {"atom": "C157", "which": "2.7 Å from the defect's centre", "place": "1.4 Å into the 4H-SiC from interface 1", "bonds_angstrom": {"Si142": 1.831, "Si166": 1.852, "Si171": 1.894, "Si180": 1.906}, "iao_charge": -1.13, "C 1s shift, eV": {"HSE06": -1.03, "r²SCAN": -1.0, "PBEsol": -0.93}, "parts_of_PBEsol's_shift_eV": {"initial_state": -1.01, "final_state": 0.08}, "change_eV": {"HSE06": -0.73, "r²SCAN": -0.71, "PBEsol": -0.66}, "parts_of_PBEsol's_change_eV": {"initial_state": -0.62, "final_state": -0.04}, "size_check_eV": 0.01}], "near_atoms_angstrom": {"C181": [0.0, 0.0, 0.0], "Si171": [1.46, 0.42, -1.11], "Si180": [-1.09, 1.07, -1.09], "Si168": [-0.37, -1.46, -1.13], "C164": [-1.76, -0.48, -1.94], "C156": [1.34, -1.32, -1.89], "C157": [0.47, 1.85, -1.87], "O268": [1.08, -1.87, 2.45], "O260": [-3.11, -1.0, 0.34], "Si218": [-0.4, -1.72, 3.09], "O253": [-0.75, -0.19, 3.49], "O241": [2.46, -2.59, 0.42], "O224": [-1.71, -2.21, 2.3], "O264": [0.71, 3.6, 0.44], "Si178": [-3.39, -0.97, -1.27], "Si170": [2.56, -2.54, -1.21], "C163": [-0.83, -3.37, -1.6]}, "PBEsol's initial-state changes of the near atoms' lines, with no hole, eV": {"C181 1s": -1.42, "Si171 2p": -0.87, "Si180 2p": -0.84, "Si168 2p": -0.9, "C164 1s": -0.63, "C156 1s": -0.63, "C157 1s": -0.62, "O268 1s": -0.55, "O260 1s": -0.54, "Si218 2p": -0.48, "O253 1s": -0.55, "O241 1s": -0.47, "O224 1s": -0.53, "O264 1s": -0.48, "Si178 2p": -0.56, "Si170 2p": -0.53, "C163 1s": -0.61}}], "agreement_of_the_functionals_on_the_changes": {"margin": 0.1, "all methods": {"on_each_atom's_sign": {"agree": 2, "disagree": 0, "too_close_to_tell": 1}, "on_each_pair's_order": {"agree": 3, "disagree": 0}}, "r²SCAN against HSE06": {"on_each_atom's_sign": {"agree": 2, "disagree": 0, "too_close_to_tell": 1}, "on_each_pair's_order": {"agree": 3, "disagree": 0}, "mean_difference": 0.02, "mean_absolute_difference_as_percent_of_the_mean_size": 2.2, "mean_absolute_difference_in_changes_between_atoms_as_percent_of_their_mean_size": 2.0}, "PBEsol against HSE06": {"on_each_atom's_sign": {"agree": 2, "disagree": 0, "too_close_to_tell": 1}, "on_each_pair's_order": {"agree": 3, "disagree": 0}, "mean_difference": 0.1, "mean_absolute_difference_as_percent_of_the_mean_size": 10.8, "mean_absolute_difference_in_changes_between_atoms_as_percent_of_their_mean_size": 11.2}}, "median minutes for one hole on 32 CPUs, with each functional starting from the last one's orbitals": {"PBEsol": 3.7, "r²SCAN": 4.7, "HSE06": 17.2}, "run_times": ["single points of the ground state in VASP, in PBEsol, then r²SCAN, then HSE06, 4 runs (279 to 280 atoms): 1,477 to 4,403 s each on 32 vCPUs (AMD EPYC, Intel Xeon).", "single points with a core hole in VASP, in PBEsol, then r²SCAN, then HSE06, 7 runs (279 to 280 atoms): 1,014 to 3,966 s each on 32 vCPUs (AMD EPYC, Intel Xeon).", "single points with a core hole in VASP, in PBEsol, then r²SCAN, 2 runs (279 atoms): 847 to 1,250 s each on 32 vCPUs (AMD EPYC, Intel Xeon)."]}